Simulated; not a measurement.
{"formula": "K2Co(H2P2O7)2·2H2O", "space_group": "P-1", "property": "dielectric response", "method": {"name": "r²SCAN+U (U = 2.3 eV on Co) finite displacements for the vibrations and the Born charges, by forces and Berry phases, and HSE06 perturbation theory for the electronic permittivity, at 0 K, in its magnetic order", "program": "dft", "known_error": "In our tests of this method on magnetic insulators in which HSE06 gave a value, most of them with a U, the electronic permittivity was typically 5% from the measured one (12 crystals, whose mean errors reached 10%), and the static one typically 7% (15, many measured at room temperature, whose mean errors reached 21%), but no tested crystal was molecular or hydrogen-bonded."}, "notes": ["Perturbation theory here doesn't take r²SCAN with spin, so the electronic permittivity is HSE06's, on the same structure.", "Any group that turns in the real crystal, and would add to the static permittivity, is held here in one orientation.", "The indices and the reflectance, at normal incidence, hold well below the gap and above the vibrations, and the polarisability is by Clausius and Mossotti's relation. A single permittivity is a mean over directions, and the single index and the reflectance follow from the mean electronic permittivity. The principal indices are listed lowest first, and the birefringence is their spread.", "Tensors have x along a and y in the plane of a and b, and a Born tensor is that of the atom at its site's listed position, with a row for each direction of the field. An element's sites are numbered in the structure's order.", "The listed frequencies are harmonic, at Γ and transverse, with each degenerate set given once. Stability away from Γ wasn't calculated.", "The remaining notes are on the crystal's structure and ground state.", "In our tests on oxides, the gap in r²SCAN with a U missed measured ones by 0.5 eV on average, and was about as often too wide as too narrow.", "r²SCAN+U can choose the wrong magnetic order, or give one to a crystal that really has none."], "caution": "Some of these results are doubtful; see the notes after them.", "values": {"static_permittivity": 5.49, "electronic_permittivity": 2.27, "ionic_permittivity": 3.22, "refractive_index": 1.51, "principal_refractive_indices": [1.491, 1.499, 1.527], "birefringence": 0.036, "reflectance_below_the_gap": 0.041, "electronic_polarisability_Å3_per_formula_unit": 25.3, "static_permittivity_tensor": [[6.21, 0.44, -0.18], [0.44, 4.97, -0.06], [-0.18, -0.06, 5.27]], "electronic_permittivity_tensor": [[2.29, 0.03, 0.04], [0.03, 2.24, 0.01], [0.04, 0.01, 2.27]], "born_charges_e": [{"site": "K", "mean": 1.22, "tensor": [[1.25, -0.08, 0.03], [-0.08, 1.23, 0.03], [0.05, 0.02, 1.2]]}, {"site": "Co", "mean": 2.17, "tensor": [[1.9, 0.09, 0.05], [0.05, 2.46, 0.23], [0.09, 0.17, 2.15]]}, {"site": "H1", "mean": 0.64, "tensor": [[0.31, -0.03, 0.01], [-0.04, 0.35, 0.16], [-0.13, 0.32, 1.27]]}, {"site": "H2", "mean": 0.6, "tensor": [[0.55, 0.32, 0.1], [0.41, 0.94, 0.18], [0.09, 0.12, 0.31]]}, {"site": "H3", "mean": 0.8, "tensor": [[0.41, -0.06, 0.31], [-0.22, 0.42, -0.65], [0.42, -0.19, 1.58]]}, {"site": "H4", "mean": 0.91, "tensor": [[1.94, 0.73, 0.1], [0.39, 0.48, 0.03], [-0.01, -0.02, 0.32]]}, {"site": "P1", "mean": 3.28, "tensor": [[3.61, -0.08, 0.22], [0.08, 3.05, 0.16], [0.33, -0.28, 3.18]]}, {"site": "P2", "mean": 3.33, "tensor": [[3.51, -0.19, -0.19], [-0.01, 3.46, -0.16], [-0.17, -0.13, 3.03]]}, {"site": "O1", "mean": -1.12, "tensor": [[-0.8, -0.15, -0.07], [-0.15, -1.19, 0.01], [-0.01, -0.07, -1.38]]}, {"site": "O2", "mean": -1.65, "tensor": [[-2.86, 0.5, -0.03], [0.43, -0.99, -0.04], [-0.07, 0.01, -1.1]]}, {"site": "O3", "mean": -1.46, "tensor": [[-1.35, -0.24, -0.28], [-0.31, -1.62, -0.55], [-0.3, -0.4, -1.42]]}, {"site": "O4", "mean": -1.46, "tensor": [[-1.2, 0.04, 0.01], [0.06, -1.81, -0.57], [0.01, -0.54, -1.38]]}, {"site": "O5", "mean": -1.61, "tensor": [[-1.16, -0.01, -0.16], [-0.12, -2.08, 0.58], [-0.15, 0.39, -1.59]]}, {"site": "O6", "mean": -1.63, "tensor": [[-2.0, -0.13, -0.63], [-0.09, -0.99, 0.01], [-0.39, 0.11, -1.9]]}, {"site": "O7", "mean": -1.43, "tensor": [[-1.08, -0.28, -0.04], [-0.15, -1.55, 0.68], [-0.12, 0.56, -1.67]]}, {"site": "O8", "mean": -1.5, "tensor": [[-2.07, -0.38, 0.6], [-0.22, -0.92, 0.01], [0.43, 0.03, -1.51]]}], "infrared_active_frequencies_cm-1": [71, 72, 92, 111, 130, 143, 162, 166, 175, 193, 219, 234, 260, 267, 319, 333, 366, 382, 413, 455, 472, 508, 527, 564, 576, 676, 727, 806, 844, 901, 914, 953, 976, 983, 1080, 1094, 1162, 1184, 1312, 1362, 1678, 2607, 2615, 3373, 3419], "permittivity_that_each_adds": [0.49, 0.19, 0.18, 0.25, 0.17, 0.1, 0.01, 0.07, 0.07, 0.12, 0.14, 0.04, 0.14, 0.02, 0.04, 0.11, 0.09, 0.02, 0.03, 0.02, 0.15, 0.04, 0.07, 0.04, 0.01, 0.02, 0.02, 0.03, 0.0, 0.02, 0.11, 0.02, 0.04, 0.02, 0.07, 0.01, 0.05, 0.06, 0.01, 0.01, 0.0, 0.05, 0.05, 0.01, 0.01], "other_optical_frequencies_cm-1": [55, 67, 73, 89, 104, 118, 124, 140, 154, 165, 187, 204, 238, 250, 303, 315, 354, 381, 409, 452, 470, 506, 532, 547, 580, 675, 727, 810, 831, 899, 924, 965, 977, 993, 1066, 1106, 1161, 1211, 1306, 1364, 1679, 2548, 2632, 3372, 3419], "highest_polar_longitudinal_frequency_cm-1": 3452}, "structure": {"cell": {"a": 6.84, "b": 7.387, "c": 7.556, "alpha": 80.02, "beta": 72.37, "gamma": 82.78}, "sites": [["K", "2i", 0.3881, 0.7586, 0.2001], ["Co", "1a", 0, 0, 0], ["H", "2i", 0.1272, 0.1761, 0.6424], ["H", "2i", 0.1124, 0.3143, 0.7838], ["H", "2i", 0.2501, 0.4513, 0.0308], ["H", "2i", 0.4477, 0.2267, 0.4277], ["P", "2i", 0.1786, 0.2226, 0.2558], ["P", "2i", 0.2499, 0.6863, 0.74], ["O", "2i", 0.0496, 0.2086, 0.7668], ["O", "2i", 0.063, 0.7345, 0.6469], ["O", "2i", 0.2075, 0.1024, 0.1071], ["O", "2i", 0.2424, 0.8215, 0.8694], ["O", "2i", 0.2411, 0.487, 0.8308], ["O", "2i", 0.2655, 0.1447, 0.4157], ["O", "2i", 0.2669, 0.4141, 0.1631], ["O", "2i", 0.4345, 0.7092, 0.5585]], "relaxed_in": "r²SCAN+U (U = 2.3 eV on Co)", "starting_structure": "a measured one from the Crystallography Open Database"}, "ground_state": {"method": "r²SCAN+U", "program": "dft", "energy_above_hull_meV_per_atom": 0, "magnetic_order": "ferromagnetic", "kind_of_order_is_decided_in_this_method": false}, "notes_on_the_results": {"notes": ["Of the 3.22 that the ions add to the mean permittivity, 0.49 comes from the vibration at 71 cm⁻¹ (kinetic energy 59% K and 34% O). The polar vibrations' mean frequency, weighted by what each adds and taken over inverse squares, is 124 cm⁻¹.", "The lowest optical vibration's kinetic energy is 66% O and 30% P, and the highest one's 93% H.", "A proton lies in a short hydrogen bond, which harmonic vibrations describe poorly.", "The structure's symmetry forbids piezoelectricity.", "For comparison, the crystal was relaxed again and calculated wholly in PBEsol, with a U of 3.32 eV on Co. Its volume there is 1.0% larger. Its gap on the k-mesh is then 3.41 eV. That gives a mean electronic permittivity of 2.43 and a static one of 6.19, with the lowest vibration at 53 cm⁻¹. That relaxation, and any run in PBEsol with phonons or Berry phases, count in this record's times, but not in its values.", "The remaining notes are on the crystal's structure and ground state.", "The magnetic order is undecided, since the lowest states are too close to rank with confidence."]}, "run_times": {"this_property": ["r²SCAN+U finite-difference Γ-point phonons with their ground state (31 atoms, 36 k-points, spin-polarised): 35 min on 16 vCPUs (Intel Xeon).", "r²SCAN+U single point with Berry-phase polarisation, 94 runs (31 atoms, 36 k-points, spin-polarised): 13 to 43 s each on 16 vCPUs, summing to 40 min.", "HSE06 single point (31 atoms, 8 k-points, spin-polarised): 58 s on 16 vCPUs (Intel Xeon).", "HSE06 DFPT permittivity and Born charges with their ground state (31 atoms, 8 k-points, further k-points of its own for the field's response, spin-polarised): 4.7 min on 32 vCPUs (Intel Xeon).", "PBEsol+U single point, 3 runs (31 atoms, spin-polarised): from 13 s (36 k-points) to 24 s (120 k-points) on 16 vCPUs (Intel Xeon), summing to 52 s.", "PBEsol+U search for the lowest filling of the orbitals (31 atoms, 8 k-points, spin-polarised, light settings): 69 s on 4 vCPUs (Intel Xeon).", "PBEsol+U relaxation (31 atoms, 36 k-points, spin-polarised, 10 steps): 50 s on 16 vCPUs (Intel Xeon).", "PBEsol+U single point with band energies, 2 runs (31 atoms, 120 k-points, spin-polarised): 30 s (bands at 57 k-points) and 50 s (bands at 126 k-points) on 16 vCPUs (Intel Xeon).", "PBEsol+U DFPT Γ-point phonons, permittivity and Born charges with their ground state (31 atoms, 36 k-points, spin-polarised): 34 min on 16 vCPUs (AMD EPYC).", "Together these used 33 vCPU-hours."]}}